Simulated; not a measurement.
{"formula": "Cs2LiAmI6", "space_group": "Fm-3m", "property": "Bader charges", "method": {"name": "r²SCAN+rVV10, with Bader's analysis of the density", "program": "our DFT code", "known_error": "In our tests on over 100 crystals, our DFT code's and VASP's mean charges of an element differed by 0.01 e in the median, and by about 0.3 e at most, in perchlorates, where our DFT code's match a calculation with all the electrons."}, "notes": ["A Bader charge is not an oxidation state: in a salt it's usually smaller, and in an alloy it also counts how the atoms share the space.", "Our own script averages the atoms' charges, and gives any maximum of the density on a bond between two like atoms of a non-metal or metalloid to those atoms.", "The values leave out spin–orbit coupling.", "The remaining notes are on the crystal's structure and ground state.", "Nearly all the compounds of Am from which the hull is built are copies of like elements' compounds, so a missing competing phase is likelier than usual.", "A partly filled 5f shell has several states in r²SCAN, and a calculation can end in one that is up to 0.1 eV per atom above the lowest, with another gap and another ranking of the magnetic orders. In our tests against measurement, r²SCAN bound trivalent americium too weakly, by about 0.8 eV for each Am atom, and tetravalent by 0.4. So it can make americium divalent where it really isn't.", "The ground state's moments on americium are the spins alone, without the orbital moments that spin–orbit coupling brings. In trivalent americium, the usual kind, the orbital moment cancels the spin, so americium may really have no moment.", "r²SCAN puts the filled 5f levels of americium too high and the empty ones too low, so the real gap may be much wider than r²SCAN's, as it was by 1.5 to 2 eV in our tests of three dioxides.", "The ground state's two gaps alone don't show whether spin–orbit coupling has inverted the bands.", "r²SCAN+rVV10 can choose the wrong magnetic order, or give one to a crystal that really has none."], "caution": "The crystal's structure or ground state is in some doubt; see the notes after the results.", "structure": {"cell": {"a": 11.96}, "sites": [["Cs", "8c", 0.25, 0.25, 0.25], ["Li", "4a", 0, 0, 0], ["Am", "4b", 0.5, 0.5, 0.5], ["I", "24e", 0.2444, 0, 0]], "relaxed_in": "r²SCAN+rVV10", "starting_structure": "a guess, made by putting other elements into another crystal's structure, with its cell estimated from like compounds, by learned potentials and a fit to DFT's volumes"}, "values": {"mean_charges_e": {"Cs": 0.86, "Li": 0.91, "Am": 1.69, "I": -0.72}, "mean_basin_volumes_Å3": {"Cs": 43.1, "Li": 4.1, "Am": 21.7, "I": 52.5}}, "ground_state": {"method": "r²SCAN+rVV10", "program": "our DFT code", "energy_above_hull_meV_per_atom": 9, "magnetic_order": "ferromagnetic", "kind_of_order_is_decided_in_this_method": false}, "notes_on_the_results": {"notes": ["The remaining notes are on the crystal's structure and ground state.", "The magnetic order is undecided, since the lowest states are too close to rank with confidence.", "A distortion to a lower symmetry strains the crystal by up to 1.4% and shifts atoms by up to 0.01 Å, which is averaged out in the structure that is given."]}, "run_times": {"this_property": ["Our DFT code, r²SCAN+rVV10 single point with Bader charges (10 atoms, 98 k-points, spin-polarised): 19 s on 16 vCPUs (AMD EPYC)."]}}